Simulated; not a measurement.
{"title": "The resistivity that dilute Pt adds to Rh", "method": "Plane-wave PAW DFT in our DFT code, at 570 eV with a Fermi–Dirac smearing of 0.1 eV. In a small cell of 64 sites, r²SCAN relaxed each defect from one or more shaken starts with no symmetry, and the lowest end was searched for lower electronic and magnetic states in each functional but LAK, which is run without spin, and only where r²SCAN finds no moment. A moment that gains under 0.01 eV is dropped. That form, and up to two within 0.2 eV of it, were then relaxed with their symmetry held in a large cell of 216 sites at the crystal's own lattice, which chose between them. The resistivity is that of a lone defect in the infinite metal, to all orders in the large cell's self-consistent potential (on 4×4×4 k-points), and is averaged over its equivalent sites and orientations. One at.% is one defect for each 100 of the crystal's atoms. PBEsol, RPBE and LAK take the same structure, scaled to their own volume of the crystal. It's the cold, dilute limit, with no phonons, clusters or Kondo effect, and with no spin–orbit coupling unless that is named.", "our tests": "In our r²SCAN tests on about ten symmetric defects in six good metals, a denser mesh or a smearing of 0.04 eV changed the resistivity by at most 2%, and a cell of half the size by at most 4% (or 5% for one very weak scatterer). On 28 impurities' places, about twice as many fresh starts of the same kinds found nothing lower by more than about 0.01 eV, but other kinds of start often did. The functionals' spread is no bound on the error. Where H, B, C, N, O, F, P, S, Cl or Ar stands for a host atom, it was also searched from farther off that site. That found a lower form or pair at about one site in five, as their records say. Other guests had that search only in a few roomy hosts. About 600 of the searched sites also had a wider search in VASP, which led to a still lower form or pair at about 4% of them, so some of the rest probably have one too.", "lab check": "This method passed its lab check on elemental metals. The main method differed from the measured residual resistivities of 67 solutes and vacancies, in 12 elemental metals, by 30% on average, where our limit for passing is 35%. The 6 vacancies were off by a factor of 1.6 on average (5 too high), and the 12 solutes in cobalt by a factor of 1.6 on average (11 too low). The worst was a magnetic solute, too low by a factor of 4.9 in r²SCAN, but within a quarter in three other functionals. The main method differed from 6 less certain values, among them Ru's only two, by a factor of 2.3 on average. We found no measurement for Rh, Ir or a compound.", "host": {"formula": "Rh", "structure": "fcc", "space group": "Fm-3m (225)", "a, b and c in r²SCAN, Å": [3.802, 3.802, 3.802]}, "defects": [{"defect": "Pt on the Rh site", "the added resistivity in the dilute limit, in µΩ·cm per at.%, as a mean over directions": {"r²SCAN": 0.171, "PBEsol": 0.165, "RPBE": 0.179, "LAK": 0.178}, "the methods' range, as % of their mean": 8, "that resistivity from the small cell, in r²SCAN": {"relaxed": 0.161, "with the host's atoms left on their sites": 0.108, "relaxed, with spin–orbit coupling": 0.232}, "the relaxed defect, in r²SCAN": {"nearest atoms' distances from it, Å (and those of their sites in the perfect crystal)": ["12 Rh at 2.71 (2.69)"], "largest move of a host atom, Å": 0.02, "swelling of the crystal at a fixed number of sites, Å³, from the stress": 1.6, "Bader charge, e": -0.32}, "search": {"starts": 1}, "doubts": ["Some of these results are doubtful; see the notes after them."], "notes_on_the_results": {"doubts": ["Spin–orbit coupling, which these values lack, raises the small cell's by 44%."]}}], "series": ["The resistivity of Pt in place of an atom in conductors for wiring", "The resistivity of foreign atoms on the Rh site of Rh"], "structures, in r²SCAN": {"crystal": {"primitive vectors, Å": [[0.0, 1.9011, 1.9011], [1.9011, 0.0, 1.9011], [1.9011, 1.9011, 0.0]], "atoms, Å": ["Rh 0 0 0"], "supercell, in primitive vectors": [[6, 0, 0], [0, 6, 0], [0, 0, 6]]}, "Pt on the Rh site": {"place in the crystal, Å": [0.0, 0.0, 0.0], "nearest atoms, from there": ["Pt 0 0 0", "Rh 1.914 1.914 0", "Rh -1.914 -1.914 0", "Rh 1.914 0 1.914", "Rh 0 -1.914 1.914", "Rh -1.914 0 -1.914", "Rh 0 1.914 -1.914", "Rh 0 1.914 1.914", "Rh -1.914 0 1.914", "Rh -1.914 1.914 0", "Rh 0 -1.914 -1.914", "Rh 1.914 0 -1.914", "Rh 1.914 -1.914 0", "Rh 0 0 3.805", "Rh 0 3.805 0", "Rh -3.805 0 0", "Rh 3.805 0 0", "Rh 0 -3.805 0", "Rh 0 0 -3.805"]}}, "run_times": ["r²SCAN relaxation of the perfect crystal in our DFT code (1 atoms): 4 s on 8 vCPUs (AMD EPYC).", "r²SCAN relaxations from several starts, without symmetry, in our DFT code (64 atoms): 760 s on 16 vCPUs (AMD EPYC).", "r²SCAN search for lower electronic states in our DFT code (64 atoms): 319 s on 16 vCPUs (AMD EPYC).", "PBEsol stresses of the perfect crystal, for its volume, in our DFT code (1 atoms): 6 s on 8 vCPUs (AMD EPYC).", "PBEsol search for lower electronic states in our DFT code (64 atoms): 120 s on 16 vCPUs (AMD EPYC).", "RPBE stresses of the perfect crystal, for its volume, in our DFT code (1 atoms): 6 s on 8 vCPUs (AMD EPYC).", "RPBE search for lower electronic states in our DFT code (64 atoms): 164 s on 16 vCPUs (AMD EPYC).", "r²SCAN relaxation in our DFT code (216 atoms): 124 s on 16 vCPUs (AMD EPYC).", "r²SCAN residual resistivity in our DFT code, 3 runs (64 to 216 atoms): 39 to 350 s each on 16 vCPUs (AMD EPYC).", "PBEsol residual resistivity in our DFT code (216 atoms): 262 s on 16 vCPUs (AMD EPYC).", "RPBE residual resistivity in our DFT code (216 atoms): 418 s on 16 vCPUs (AMD EPYC).", "LAK stresses of the perfect crystal, for its volume, in our DFT code (1 atoms): 7 s on 8 vCPUs (AMD EPYC).", "LAK residual resistivity in our DFT code (216 atoms): 520 s on 16 vCPUs (AMD EPYC).", "r²SCAN+SOC residual resistivity in our DFT code (64 atoms): 251 s on 16 vCPUs (AMD EPYC).", "r²SCAN single point on the perfect supercell in our DFT code, 2 runs (64 to 216 atoms): 8 to 53 s each on 16 vCPUs (AMD EPYC).", "PBEsol single point on the perfect supercell in our DFT code (216 atoms): 42 s on 16 vCPUs (AMD EPYC).", "RPBE single point on the perfect supercell in our DFT code (216 atoms): 40 s on 16 vCPUs (AMD EPYC).", "r²SCAN stresses of the perfect crystal, for its volume, in our DFT code (1 atoms): 9 s on 8 vCPUs (AMD EPYC)."]}